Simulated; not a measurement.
{"material": "amorphous Y₀.₇Sm₀.₃O₁.₅ on GaAs", "family": "amorphous insulators on silicon, germanium and other cubic channels", "design": {"channel": "GaAs", "host": "Y", "guest": "Sm", "share": 0.3, "nitrogen": 0}, "what": "band alignment of amorphous Y₀.₇Sm₀.₃O₁.₅ and GaAs(001), as the mean of 10 stacks", "method": "A stack is periodic, with two abrupt interfaces on GaAs(001), and has no native oxide, interlayer, hydrogen or fixed charge. Both of the channel's faces end in Ga. The insulator has just enough extra anions to take the electrons of the faces' cut bonds. The insulator was melted and quenched between the faces by the learned potential PET-MAD, with every mass set to 25 u, under restraints that keep the channel whole, its back bonds free of anions, the anions apart and the film unpolarised. Then r²SCAN relaxed it for up to about eight steps at one k-point, with the channel's inner planes held, and lined up the two sides by the potentials at their atoms. The insulator's edges are medians over 6 cells of the glass alone, which PET-MAD quenched and r²SCAN relaxed. They are from PBE0 with 1/ε∞ of exact exchange, in one snapshot of PET-MAD's zero-point and 300 K vibrations. The channel's edges are HSE06's at r²SCAN's lattice, with the valence edge raised as spin–orbit coupling raises r²SCAN's. The code is our DFT code, but for the channel's lattice and spin–orbit shift and the glass's ε∞, which are VASP's. The optical permittivity is from r²SCAN in VASP.", "check_against_measurements": {"summary": "This method failed its check, against internal photoemission from one group on 12 channels and photoemission from seven groups on silicon. Between channels, a change in the insulator's conduction edge over the channel's valence edge was 0.68 eV off (root mean square), where 0.5 was allowed and predicting no change gives 0.70. A change of insulator was 0.69 eV off for electrons, against 0.64, and 0.87 for holes, against 0.92. Without silica, both were about twice as far off as predicting no change. Against internal photoemission, the conduction edges of insulators other than silica lay 0.5 eV too low on silicon, on average, and 0.5 eV too high on germanium. Barriers for holes were 0.7 eV too high on average, and Al₂O₃'s and HfO₂'s on silicon 0.9 to 2.3 eV too high. Nine of the alloy channels weren't compared, SiGe among them. The channel's gap, which the barrier for electrons subtracts, is unchecked, as are the density, the permittivity and the bonds.", "properties": {}}, "known_limit": "Where our DFT code holds a lanthanide's 4f shell in the core, it uses pslibrary's PAW files with an added f projector. That projector was set by agreement with VASP, so a repeat in VASP isn't wholly independent.", "caveats": ["The potential feels no long-range field, and it sets where the ions near the interface end up, and so the interface's dipole. Melting eight pairs again in r²SCAN moved their mean barriers by up to 0.7 eV, and the standard errors leave that out.", "A stack has a gap if r²SCAN gives it over 0.3 eV at its one k-point. The others are averaged in, and the mean is unsound if they are the majority.", "The learned potential treated Sm as Y. DFT has Sm with its 4f shell in the core, so the edges leave out any 4f levels.", "By our own rule, a cell is partly crystallised if its cations' strongest Bragg peak is over half a perfect crystal's. Glassy ones have 0.15 to 0.4 of it, and some lie between.", "The hybrid's gaps of these glasses can miss those of real films by about 2 eV either way. Silica's is 9.9 eV against a measured 8.9 (Afanas'ev and Stesmans, 2000)."], "percent_of_stacks_with_a_gap": 100.0, "channel_gap_ev": 1.231, "values": {"electron_barrier_ev": 1.853, "hole_barrier_ev": 2.492, "insulator_gap_ev": 5.576, "density_g_cm3": 5.625, "optical_permittivity": 3.854}, "standard_errors_of_sampling": {"electron_barrier_ev": 0.127, "hole_barrier_ev": 0.081, "insulator_gap_ev": 0.088, "density_g_cm3": 0.024, "optical_permittivity": 0.012}, "standard_deviation_between_stacks_ev": 0.218, "with_the_glass_edges_from": {"r2scan": {"electron_barrier_ev": 1.241, "hole_barrier_ev": 1.454}, "hse06": {"electron_barrier_ev": 1.525, "hole_barrier_ev": 2.149}, "dielectric_dependent_pbe0_at_rest": {"electron_barrier_ev": 1.89, "hole_barrier_ev": 2.591}}, "partly_crystallised_but_counted_with_the_rest": {"stacks": "1 of 10", "cells_of_the_glass": "3 of 6"}, "definitions": "The barrier for holes is the channel's valence edge less the insulator's, and that for electrons is the insulator's conduction edge less the channel's. By our own rule, the glass's valence edge passes over one filled level for every 20 anions, which in oxides usually puts it 0.2 to 0.7 eV under the highest, and with nitrogen can put it further. Its conduction edge passes over up to as many empty levels that are spread over fewer than ten atoms.", "run_times": ["r²SCAN and HSE06 on the channel's crystal in our DFT code (8 atoms): 46 s on 16 vCPUs (Intel Xeon).", "melt, quench and vibrations of the glass with PET-MAD, 6 runs (100 atoms): 1,070 to 2,047 s each on 4 vCPUs (AMD EPYC, Intel Xeon).", "r²SCAN relaxation of the glass in our DFT code, 6 runs (100 atoms): 304 to 587 s each on 16 vCPUs (AMD EPYC, Intel Xeon).", "levels of the glass in our DFT code, once with HSE06 and twice with dielectric-dependent PBE0, 6 runs (100 atoms): 270 to 549 s each on 16 vCPUs (AMD EPYC, Intel Xeon).", "melt and quench of the insulator on the channel with PET-MAD, 10 runs (225 atoms): 669 to 1,077 s each on 16 vCPUs (AMD EPYC, Intel Xeon).", "r²SCAN relaxation of the stack in our DFT code, 10 runs (225 atoms): 293 to 759 s each on 16 vCPUs (AMD EPYC, Intel Xeon)."]}